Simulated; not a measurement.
{"material": "PtS₂ on MoSeTe", "family": "stacked monolayers of transition-metal dichalcogenides", "design": {"first": "MoSeTe", "second": "PtS2"}, "what": "The band offsets of one monolayer on another. The barrier for an electron is the second sheet's conduction edge less the first's, and for a hole the first's valence edge less the second's. Where a sheet's two faces are of different elements, the one named last faces the other sheet. A polar sheet's free structure may be given either way up. No sheet's stability was tested. Structures are Cartesian, in Å.", "method": "Each free sheet is relaxed in r²SCAN+rVV10 within its structure type, after a rough relaxation in PBEsol. Its band edges against the vacuum are HSE06's, with r²SCAN's shift by spin–orbit coupling. A slightly strained common cell, relaxed in r²SCAN+rVV10, adds the dipole that joining makes. It stands for a twisted or incommensurate stack, on which the spacing and binding depend. The sheets' mixing of states and screening of each other are left out, as are excitons, and an alloy is one ordered cell. All is in VASP, without spin polarisation.", "check_against_measurements": {"summary": "Five measured barriers for electrons, all between dichalcogenides of Mo, W or Pt, were missed by 0.07 eV on average, and the difference between two that share a sheet by 0.13 eV, against 0.29 for predicting no change. Three are differences of excitons' energies that neglect their binding, so are probably too small (Baranowski 2017, Catanzaro 2023, Zhao 2024), one is converted from a valence offset (Li 2021, with Goryca 2019's gaps), and the only one from tunnelling spectra was missed by 0.26 eV (Zhang 2025). No polar sheet, no sheet of Zr, Hf or Pd, and no gap or binding energy was checked.", "properties": {"barrier for electrons": {"bar": "missed, with only five measured junctions and four independent changes, where it asks for six of each (their error in a change was 0.13 eV, against 0.29 for predicting none)", "least_change_taken_as_resolved": "0.3 eV"}}, "failed": {"barrier for holes": "an error in a change of 1.12 eV, against a bar of 0.35 and 1.07 for predicting no change, mostly through three doubtful measurements among nine"}}, "first": {"name": "MoSeTe", "formula": "MoTeSe", "structure_type": "trigonal prisms, like MoS₂", "edges_against_the_facing_vacuum_eV": {"r2SCAN": {"valence": -4.926, "conduction": -3.547}, "HSE06": {"valence": -5.104, "conduction": -3.388}, "HSE06_with_spin_orbit_shift": {"valence": -4.988, "conduction": -3.395}}, "edges_in_this_cell's_zone": ["K", "K"], "gap_eV": 1.592, "least_direct_gap_eV": 1.592, "vacuum_rise_from_far_to_facing_side_eV": -0.82, "before_relaxing": {"symbols": ["Se", "Mo", "Te"], "cell": [[3.3536, 0.0, 0.0], [-1.6768, 2.904303, 0.0], [0.0, 0.0, 17.613473]], "positions": [[-0.0, 1.936202, 7.0], [0.0, 0.0, 8.674731], [-0.0, 1.936202, 10.613473]]}, "relaxed": {"symbols": ["Se", "Mo", "Te"], "cell": [[3.423682, 0.0, 0.0], [-1.711841, 2.964995, 0.0], [0.0, 0.0, 17.458476]], "positions": [[-0.0, 1.976664, 7.0], [-0.0, 0.0, 8.606471], [-0.0, 1.976664, 10.458476]]}}, "second": {"name": "PtS2", "formula": "PtS2", "structure_type": "octahedra, like CdI₂", "edges_against_the_facing_vacuum_eV": {"r2SCAN": {"valence": -6.638, "conduction": -4.574}, "HSE06": {"valence": -7.033, "conduction": -4.344}, "HSE06_with_spin_orbit_shift": {"valence": -6.944, "conduction": -4.323}}, "edges_in_this_cell's_zone": ["0.49 Å⁻¹ from Γ", "0.46 Å⁻¹ from Γ"], "gap_eV": 2.621, "least_direct_gap_eV": 2.742, "vacuum_rise_from_far_to_facing_side_eV": -0.0, "before_relaxing": {"symbols": ["S", "Pt", "S"], "cell": [[3.4463, 0.0, 0.0], [-1.72315, 2.984583, 0.0], [0.0, 0.0, 16.719636]], "positions": [[-0.0, 1.989722, 7.0], [0.0, 0.0, 8.359818], [1.72315, 0.994861, 9.719636]]}, "relaxed": {"symbols": ["S", "Pt", "S"], "cell": [[3.526141, 0.0, 0.0], [-1.76307, 3.053728, 0.0], [0.0, 0.0, 16.491463]], "positions": [[-0.0, 2.035818, 7.0], [-0.0, 0.0, 8.245732], [1.76307, 1.017909, 9.491463]]}}, "alignment": "type II, with electrons in PtS₂ and holes in MoSeTe, 0.84 eV apart", "barriers_from_first_into_second_eV": {"electron": -0.754, "hole": 1.782}, "stack": {"principal_strains": [[0.0151, 0.0151], [-0.0144, -0.0144]], "spacing_A": 3.637, "rigid_binding_meV_per_A2": 16.04, "rise_of_second_sheet_by_the_dipole_eV": 0.174, "before_relaxing": {"symbols": ["Se", "Mo", "Te", "Se", "Mo", "Te", "Se", "Mo", "Te", "Se", "Mo", "Te", "Se", "Mo", "Te", "Se", "Mo", "Te", "Se", "Mo", "Te", "S", "Pt", "S", "S", "Pt", "S", "S", "Pt", "S", "S", "Pt", "S", "S", "Pt", "S", "S", "Pt", "S", "S", "Pt", "S"], "cell": [[9.19475, 0.0, 0.0], [-4.597375, 7.962888, 0.0], [0.0, 0.0, 23.441939]], "positions": [[3.940606, 0.75837, 7.0], [5.910911, 1.137555, 8.606471], [3.940606, 0.75837, 10.458476], [3.283838, 4.171037, 7.0], [5.254143, 4.550222, 8.606471], [3.283838, 4.171037, 10.458476], [0.656767, 1.895926, 7.0], [2.627071, 2.275111, 8.606471], [0.656767, 1.895926, 10.458476], [2.627071, 7.583703, 7.0], [0.0, 0.0, 8.606471], [2.627071, 7.583703, 10.458476], [-1e-06, 5.308592, 7.0], [1.970303, 5.687777, 8.606471], [-1e-06, 5.308592, 10.458476], [6.567678, 3.033481, 7.0], [-0.656768, 3.412666, 8.606471], [6.567678, 3.033481, 10.458476], [-3.28384, 6.446148, 7.0], [-1.313536, 6.825333, 8.606471], [-3.28384, 6.446148, 10.458476], [2.280304, 5.099408, 16.441939], [1.623536, 6.995333, 15.196207], [0.310001, 5.478593, 13.950476], [4.907375, 2.824297, 16.441939], [4.250607, 4.720222, 15.196207], [2.937072, 3.203482, 13.950476], [7.534446, 0.549186, 16.441939], [6.877678, 2.445111, 15.196207], [5.564143, 0.928371, 13.950476], [-1.003536, 3.961852, 16.441939], [-1.660304, 5.857777, 15.196207], [6.220911, 4.341037, 13.950476], [1.623536, 1.686741, 16.441939], [0.966768, 3.582666, 15.196207], [-0.346767, 2.065926, 13.950476], [-0.346768, 7.374519, 16.441939], [3.593839, 1.307555, 15.196207], [-2.317071, 7.753704, 13.950476], [5.564143, 6.236963, 16.441939], [0.31, 0.17, 15.196207], [3.59384, 6.616148, 13.950476]]}, "relaxed": {"symbols": ["Se", "Mo", "Te", "Se", "Mo", "Te", "Se", "Mo", "Te", "Se", "Mo", "Te", "Se", "Mo", "Te", "Se", "Mo", "Te", "Se", "Mo", "Te", "S", "Pt", "S", "S", "Pt", "S", "S", "Pt", "S", "S", "Pt", "S", "S", "Pt", "S", "S", "Pt", "S", "S", "Pt", "S"], "cell": [[9.19475, 0.0, 0.0], [-4.597375, 7.962888, 0.0], [0.0, 0.0, 23.609272]], "positions": [[3.940577, 0.758857, 7.000432], [5.910338, 1.137342, 8.590242], [3.940312, 0.759478, 10.426898], [3.284263, 4.171027, 7.000247], [5.255006, 4.550379, 8.590717], [3.285562, 4.174552, 10.422597], [0.656796, 1.895329, 7.000194], [2.627947, 2.275842, 8.590194], [0.661668, 1.895827, 10.422354], [2.62766, 7.58386, 7.000325], [4.5e-05, -0.000312, 8.591734], [2.62427, 7.586693, 10.42536], [-0.000131, 5.308642, 7.0], [1.970498, 5.688713, 8.589753], [-0.00264, 5.307095, 10.416108], [6.567305, 3.03343, 7.000387], [-0.656766, 3.411239, 8.589488], [6.567858, 3.02972, 10.425731], [-3.284275, 6.446637, 7.000302], [-1.31489, 6.826007, 8.59031], [-3.284928, 6.444443, 10.426598], [2.279743, 5.099737, 16.607825], [1.624732, 6.996095, 15.334229], [0.314077, 5.480467, 14.067695], [4.907787, 2.823896, 16.609272], [4.250849, 4.720452, 15.334125], [2.936656, 3.198678, 14.061893], [7.535424, 0.549884, 16.607883], [6.877911, 2.444788, 15.333896], [5.565803, 0.929338, 14.057208], [-1.004132, 3.96217, 16.607244], [-1.66178, 5.859195, 15.333775], [6.219852, 4.341836, 14.058823], [1.623311, 1.684866, 16.607517], [0.966838, 3.581498, 15.334336], [-0.352176, 2.06732, 14.061694], [-0.346705, 7.374037, 16.608191], [3.593181, 1.306775, 15.334359], [-2.316172, 7.755875, 14.056898], [5.563545, 6.237668, 16.606789], [0.309783, 0.169936, 15.33051], [3.595113, 6.612759, 14.058825]]}}, "run_times": ["r²SCAN+rVV10 relaxation of a free sheet in VASP, on 9×9 k-points, 2 runs (3 atoms): 196 to 276 s each on 16 vCPUs (Intel Xeon).", "r²SCAN and HSE06 bands of a free sheet in VASP, on 18×18 k-points, 2 runs (3 atoms): 285 to 312 s each on 16 vCPUs (AMD EPYC, Intel Xeon).", "r²SCAN bands of a free sheet with spin–orbit coupling in VASP, on 36×36 k-points, 2 runs (3 atoms): 313 to 416 s each on 16 vCPUs (AMD EPYC, Intel Xeon).", "r²SCAN+rVV10 search for the stack's spacing in VASP, on 3×3 k-points (42 atoms): 1,152 s on 16 vCPUs (Intel Xeon).", "r²SCAN+rVV10 relaxation of the stack in VASP, on 3×3 k-points (42 atoms): 1,661 s on 16 vCPUs (AMD EPYC).", "r²SCAN+rVV10 energy and dipole of the stack in VASP, on 3×3 k-points (42 atoms): 675 s on 16 vCPUs (AMD EPYC).", "r²SCAN+rVV10 energy and dipole of the stack's lower sheet in VASP, on 3×3 k-points (21 atoms): 502 s on 16 vCPUs (AMD EPYC).", "r²SCAN+rVV10 energy and dipole of the stack's upper sheet in VASP, on 3×3 k-points (21 atoms): 298 s on 16 vCPUs (AMD EPYC)."]}